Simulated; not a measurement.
{"formula": "CrMoO4F", "space_group": "P4/nmm", "property": "surface energy and band edges", "of": {"face": "(1 0 1)", "termination": "half a plane of Cr2O4, with Mo at 0.85 Å beneath it as cut"}, "method": {"name": "r²SCAN+U (U = 1 eV on Cr and 2.7 eV on Mo) on a slab, with HSE06 for the band edges that are marked so", "program": "dft", "known_error": "Magnets with a gap are untested, and on ten faces of other crystals ionisation energies were on average 0.8 eV too low in r²SCAN and 0.4 eV off in HSE06, and up to 1.7 and 1.1 too low. No slab in those tests had a U."}, "notes": ["The slab was started in the crystal's magnetic order, and no other was tried at the face.", "The band edges are the crystal's own, and leave out the face's states in the gap.", "The moments are sizes, for each element's outermost atoms, however deep those lie. Each is within a sphere whose radius is about 0.4 of its atom's shortest bond, so a change in that bond at the face changes the value by that alone.", "The cut leaves half of one plane on each side, and a face that ends in a whole plane can have very different values.", "The cut breaks 3.7 Cr–F (1.97 Å) and 3.7 Cr–O (1.95 Å) bonds per nm², for the two new faces together.", "With a U, the d or f electrons at a face may have several states, and no other was sought.", "The slab is bare and stoichiometric. A learned potential (PET-OMat) chose its cut and starting positions, from which r²SCAN+U relaxed it, with its middle held. A reconstruction may have been missed.", "The remaining notes are on the crystal's structure and ground state.", "In our tests on oxides, the gap in r²SCAN with a U missed measured ones by 0.5 eV on average, and was about as often too wide as too narrow.", "r²SCAN+U can choose the wrong magnetic order, or give one to a crystal that really has none."], "caution": "Some of these results are doubtful; see the notes after them.", "structure": {"origin_choice": 2, "cell": {"a": 6.824, "c": 3.941}, "sites": [["Cr", "2c", 0.25, 0.25, 0.252], ["Mo", "2a", 0.75, 0.25, 0], ["O", "8i", 0.25, 0.5352, 0.2492], ["F", "2c", 0.25, 0.25, 0.7513]], "relaxed_in": "r²SCAN+U (U = 1 eV on Cr and 2.7 eV on Mo)", "starting_structure": "a calculated one from the Open Quantum Materials Database", "slab": {"atoms": 168, "thickness_A": 20.5, "surface_cell": {"a": 7.88, "b": 13.65, "gamma": 90.0}}}, "values": {"surface_energy_J_per_m2": 0.77, "ionisation_energy_eV": 6.36, "electron_affinity_eV": 3.8, "ionisation_energy_hse06_eV": 7.3, "electron_affinity_hse06_eV": 3.43, "gap_at_face_eV": 1.63, "empty_surface_states_below_conduction_bottom_eV": 0.93, "tensile_surface_stress_averaged_over_directions_N_per_m": 0.4, "outer_atoms_move_out_from_slab_middle_A": {"O": 0.2, "Cr": -0.22}, "moment_within_spheres_of_topmost_atoms_μB": {"Cr": 2.26}, "their_moment_within_spheres_in_the_crystal_μB": {"Cr": 2.38}}, "ground_state": {"method": "r²SCAN+U", "program": "dft", "energy_above_hull_meV_per_atom": 21, "magnetic_order": "antiferromagnetic"}, "notes_on_the_results": {"notes": ["The surface stress isn't converged with thickness: a thinner slab gives 1.0 N/m.", "Another cut of this face gives 0.74 J/m²."]}, "run_times": {"this_property": ["The learned potential PET-OMat, first guess at the structure, which DFT may not use (28 atoms): 11 s on 4 vCPUs (Intel Xeon).", "The learned potential PET-OMat, screening and relaxations of candidate slabs, 5 runs: from 13 s (at most 96 atoms) to 27 min (at most 200 atoms, 8 faces) on 16 vCPUs (AMD EPYC), summing to 43 min.", "r²SCAN+U relaxation in a fixed cell, 8 runs (spin-polarised, cell with vacuum): from 58 s (84 atoms, 4 k-points, 5 steps) to 7.3 min (168 atoms, 6 k-points, 7 steps) on 16 vCPUs, summing to 30 min.", "r²SCAN+U single point, 14 runs (spin-polarised): from 16 s (28 atoms, 48 k-points) to 3.2 min (168 atoms, 6 k-points, cell with vacuum) on 16 vCPUs (AMD EPYC), summing to 17 min.", "r²SCAN+U single point (28 atoms, 36 k-points, spin-polarised): 27 s on 4 vCPUs (AMD EPYC).", "r²SCAN+U single point with band energies, 4 runs (spin-polarised, cell with vacuum): from 2.1 min (84 atoms, 9 k-points, bands at 20 k-points) to 7.8 min (168 atoms, 6 k-points, bands at 17 k-points) on 16 vCPUs (AMD EPYC), summing to 19 min.", "r²SCAN+U single point with band energies (28 atoms, 3×3×3 k-mesh, bands at 1 k-point, spin-polarised): 23 s on 4 vCPUs (AMD EPYC).", "HSE06 single point with band energies (28 atoms, 3×3×3 k-mesh, bands at 2 k-points, spin-polarised): 67 s on 16 vCPUs (AMD EPYC).", "HSE06 single point, 4 runs (spin-polarised, cell with vacuum): from 1.8 min (56 atoms, 4 k-points) to 5.1 min (84 atoms, 4 k-points) on 16 vCPUs (AMD EPYC), summing to 16 min.", "Together these used 34 vCPU-hours.", "These runs were for 4 cuts of its faces together."]}}